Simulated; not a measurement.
{"series": "Crystals of M2(S2CNEt2)4 (S2CNEt2 is CCN(CC)C(=S)[S-])", "what_changes": "the metal M, or the crystal's form", "about": "These values are gathered from the members' own records, and the series may have further members that aren't given here. A pair of members is compared in the methods that have both. The methods disagree on it if two put it in opposite orders, each by more than any stated margin, and it's otherwise too close to tell if one is within that margin. Signs are counted likewise. A percentage is null where the mean size is within the margin. Agreement between methods doesn't show that they're right.", "quantities": [{"quantity": "the static energy of sublimation, in kJ/mol", "methods_and_checks": ["Plane-wave PAW DFT in VASP 6.6.1, at 520 eV, without spin–orbit coupling. rev-vdW-DF2 relaxed the crystal, with its cell and in its starting symmetry unless a mode at Γ proved clearly unstable, and the free molecule. r²SCAN-D4, r²SCAN+rVV10 and, in all but the dearest crystals, PBE0-D4 are single points on those structures. The compound is taken to stay this crystal and to evaporate whole: melting, other crystal forms, the loss of a ligand and decomposition weren't calculated, so a value doesn't show that it can be sublimed. In a check against measurements, rev-vdW-DF2 met our marks for enthalpies and temperatures, but missed our mark for changes between like compounds. They're mostly halides, carbonyls, cyclopentadienyls and β-diketonates, with no amide or alkoxide. Some vibrations, single points and gases' shapes were redone after its first scores. On 69 measured crystals the enthalpy's mean error was 13% in rev-vdW-DF2, 13% in r²SCAN-D4, 19% in r²SCAN+rVV10 and 11% in PBE0-D4, with biases of +8%, +3%, +17% and +3%. Part of that is the measurements', as two of one compound differ by 13% on average, in the 39 that have several. In rev-vdW-DF2 the change between 92 like pairs was off by 14 kJ/mol (81% of its mean size), with the right sign in 40 of the 53 changes of 10 kJ/mol or more. On 29, the kelvins at which a measured pressure is reached were off by 8%, 12%, 8% and 12%, in that order of methods, and the pressures by a mean 1.0, 1.6, 1.0 and 1.7 powers of ten. For the 16 metal-organics, hypothetical packings included, log10 of the calculated pressure over the measured one averaged +1.2, +1.9, +0.1 and +2.4, and 9 M(acac)3's entropies of sublimation were 12 to 20% too high, which r²SCAN+rVV10's high enthalpies offset. Hypothetical packings were off by 24% in 25 enthalpies and 15% in 6 temperatures, in rev-vdW-DF2. The worst temperature, ZrBr4's, was off by -44%."], "members": [{"member": "Zn2(S2CNEt2)4 in P2_1/c, COD 8101293", "rev-vdW-DF2": 255.7, "r²SCAN-D4": 227.5, "r²SCAN+rVV10": 259.1, "PBE0-D4": 224.5}, {"member": "Cd2(S2CNEt2)4 in P2_1/c, COD 8100548", "rev-vdW-DF2": 253.5, "r²SCAN-D4": 225.0, "r²SCAN+rVV10": 257.0, "PBE0-D4": 223.2}, {"member": "Hg2(S2CNEt2)4 in P2_1/c, COD 8100790", "rev-vdW-DF2": 259.9, "r²SCAN-D4": 229.5, "r²SCAN+rVV10": 262.8, "PBE0-D4": 228.4}], "agreement": {"margin": 2.0, "all methods": {"on_each_member's_sign": {"agree": 3, "disagree": 0}, "on_each_pair's_order": {"agree": 1, "disagree": 0, "too_close_to_tell": 2}}, "r²SCAN-D4 against rev-vdW-DF2": {"on_each_member's_sign": {"agree": 3, "disagree": 0}, "on_each_pair's_order": {"agree": 2, "disagree": 0, "too_close_to_tell": 1}, "mean_difference": -29.0, "mean_absolute_difference_as_percent_of_the_mean_size": 11.3, "mean_absolute_difference_in_changes_between_members_as_percent_of_their_mean_size": 34.4}, "r²SCAN+rVV10 against rev-vdW-DF2": {"on_each_member's_sign": {"agree": 3, "disagree": 0}, "on_each_pair's_order": {"agree": 3, "disagree": 0}, "mean_difference": 3.27, "mean_absolute_difference_as_percent_of_the_mean_size": 1.3, "mean_absolute_difference_in_changes_between_members_as_percent_of_their_mean_size": 9.4}, "PBE0-D4 against rev-vdW-DF2": {"on_each_member's_sign": {"agree": 3, "disagree": 0}, "on_each_pair's_order": {"agree": 2, "disagree": 0, "too_close_to_tell": 1}, "mean_difference": -31.0, "mean_absolute_difference_as_percent_of_the_mean_size": 12.1, "mean_absolute_difference_in_changes_between_members_as_percent_of_their_mean_size": 18.7}}}, {"quantity": "the temperature at which the crystal's vapour pressure is 133 Pa, in K", "methods_and_checks": ["Plane-wave PAW DFT in VASP 6.6.1, at 520 eV, without spin–orbit coupling. rev-vdW-DF2 relaxed the crystal, with its cell and in its starting symmetry unless a mode at Γ proved clearly unstable, and the free molecule. r²SCAN-D4, r²SCAN+rVV10 and, in all but the dearest crystals, PBE0-D4 are single points on those structures. The compound is taken to stay this crystal and to evaporate whole: melting, other crystal forms, the loss of a ligand and decomposition weren't calculated, so a value doesn't show that it can be sublimed. Every method shares rev-vdW-DF2's harmonic vibrations. The crystal has no thermal expansion or disorder, which overstates the entropy of sublimation and the pressure. The gas is ideal, with one conformer and any mirror image. Above its melting point the real pressure is the liquid's, which is lower. In a check against measurements, rev-vdW-DF2 met our marks for enthalpies and temperatures, but missed our mark for changes between like compounds. They're mostly halides, carbonyls, cyclopentadienyls and β-diketonates, with no amide or alkoxide. Some vibrations, single points and gases' shapes were redone after its first scores. On 69 measured crystals the enthalpy's mean error was 13% in rev-vdW-DF2, 13% in r²SCAN-D4, 19% in r²SCAN+rVV10 and 11% in PBE0-D4, with biases of +8%, +3%, +17% and +3%. Part of that is the measurements', as two of one compound differ by 13% on average, in the 39 that have several. In rev-vdW-DF2 the change between 92 like pairs was off by 14 kJ/mol (81% of its mean size), with the right sign in 40 of the 53 changes of 10 kJ/mol or more. On 29, the kelvins at which a measured pressure is reached were off by 8%, 12%, 8% and 12%, in that order of methods, and the pressures by a mean 1.0, 1.6, 1.0 and 1.7 powers of ten. For the 16 metal-organics, hypothetical packings included, log10 of the calculated pressure over the measured one averaged +1.2, +1.9, +0.1 and +2.4, and 9 M(acac)3's entropies of sublimation were 12 to 20% too high, which r²SCAN+rVV10's high enthalpies offset. Hypothetical packings were off by 24% in 25 enthalpies and 15% in 6 temperatures, in rev-vdW-DF2. The worst temperature, ZrBr4's, was off by -44%."], "members": [{"member": "Zn2(S2CNEt2)4 in P2_1/c, COD 8101293", "rev-vdW-DF2": 502.0, "r²SCAN-D4": 456.0, "r²SCAN+rVV10": 513.0, "PBE0-D4": 462.0}, {"member": "Cd2(S2CNEt2)4 in P2_1/c, COD 8100548", "rev-vdW-DF2": 534.0, "r²SCAN-D4": 496.0, "r²SCAN+rVV10": 554.0, "PBE0-D4": 499.0}], "agreement": {"margin": 5.0, "all methods": {"on_each_member's_sign": {"agree": 2, "disagree": 0}, "on_each_pair's_order": {"agree": 1, "disagree": 0}}, "r²SCAN-D4 against rev-vdW-DF2": {"on_each_member's_sign": {"agree": 2, "disagree": 0}, "on_each_pair's_order": {"agree": 1, "disagree": 0}, "mean_difference": -42.0, "mean_absolute_difference_as_percent_of_the_mean_size": 8.1, "mean_absolute_difference_in_changes_between_members_as_percent_of_their_mean_size": 25.0}, "r²SCAN+rVV10 against rev-vdW-DF2": {"on_each_member's_sign": {"agree": 2, "disagree": 0}, "on_each_pair's_order": {"agree": 1, "disagree": 0}, "mean_difference": 15.5, "mean_absolute_difference_as_percent_of_the_mean_size": 3.0, "mean_absolute_difference_in_changes_between_members_as_percent_of_their_mean_size": 28.1}, "PBE0-D4 against rev-vdW-DF2": {"on_each_member's_sign": {"agree": 2, "disagree": 0}, "on_each_pair's_order": {"agree": 1, "disagree": 0}, "mean_difference": -37.5, "mean_absolute_difference_as_percent_of_the_mean_size": 7.2, "mean_absolute_difference_in_changes_between_members_as_percent_of_their_mean_size": 15.6}}}]}